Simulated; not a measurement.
{"formula": "InMo6S8", "space_group": "R-3", "property": "surface energy and work function", "of": {"face": "(0 1 -1 2)", "termination": "S, with half a plane of S at 0.17 Å and Mo at 0.81 Å beneath it as cut"}, "method": {"name": "r²SCAN on a slab", "program": "dft", "known_error": "In our r²SCAN tests, work functions were 0.2 eV too low on average and up to 0.7 (37 faces of 16 crystals), and five elements' mean surface energies within 21% of measurement; compounds' are untested."}, "notes": ["The surface stress is rough: in our test on one face of a metal, it went from 0.8 to 1.9 N/m with the mesh and the thickness.", "The cut isn't flat, but goes round some atoms.", "The cut breaks 6.5 Mo–S (2.55 Å), 3.3 In–S (2.53 Å) and 3.3 Mo–Mo (3.26 Å) bonds per nm², besides 3.3 In–S (3.15 Å) contacts, for the two new faces together.", "The slab is bare and stoichiometric. A learned potential (PET-OMat) chose its cut and starting positions, from which r²SCAN relaxed it. A reconstruction may have been missed, and no other thickness was tried."], "structure": {"cell": {"a": 9.405, "c": 10.905}, "sites": [["In", "3a", 0, 0, 0], ["Mo", "18f", 0.0159, 0.1726, 0.399], ["S", "6c", 0, 0, 0.2317], ["S", "18f", 0.0117, 0.3848, 0.2558]], "relaxed_in": "r²SCAN", "starting_structure": "a calculated one from the Materials Project", "slab": {"atoms": 45, "thickness_A": 13.6, "surface_cell": {"a": 6.53, "b": 9.4, "gamma": 90.0}}}, "values": {"surface_energy_J_per_m2": 0.51, "work_function_eV": 5.36, "tensile_surface_stress_averaged_over_directions_N_per_m": 0.1, "outer_atoms_move_out_from_slab_middle_A": {"S": 0.12}}, "ground_state": {"method": "r²SCAN", "program": "dft", "energy_above_hull_meV_per_atom": 13, "magnetic_order": "none"}, "run_times": {"this_property": ["The learned potential PET-OMat, first guess at the structure, which DFT may not use (15 atoms): 11 s on 4 vCPUs (AMD EPYC).", "The learned potential PET-OMat, screening and relaxations of candidate slabs, 3 runs (at most 112 atoms): from 1.7 min (1 face) to 7.6 min (14 faces) on 16 vCPUs, summing to 11 min.", "r²SCAN relaxation in a fixed cell, 4 runs (cell with vacuum): from 73 s (45 atoms, 24 k-points, 8 steps) to 1.8 min (60 atoms, 16 k-points, 9 steps) on 16 vCPUs (AMD EPYC), summing to 5.8 min.", "r²SCAN single point, 8 runs: from 40 s (15 atoms, 756 k-points) to 1.9 min (30 atoms, 81 k-points, cell with vacuum) on 16 vCPUs (AMD EPYC), summing to 9.3 min.", "Together these used 7.0 vCPU-hours.", "These runs were for 4 cuts of its faces together."]}}